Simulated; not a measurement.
{"series": "on several surfaces: first CoCp₂ binds at X–H and loses Cp as CpH; and in this step the grafted group loses Cp as CpH to another X–H", "what_changes": "the surface", "about": "These values are gathered from the members' own records, and the series may have further members that aren't given here. A pair of members is compared in the methods that have both. The methods disagree on it if two put it in opposite orders, each by more than any stated margin, and it's otherwise too close to tell if one is within that margin. Signs are counted likewise. A percentage is null where the mean size is within the margin. Agreement between methods doesn't show that they're right.", "quantities": [{"quantity": "the barrier from the lowest earlier minimum on the surface to the saddle, in eV", "methods_and_checks": ["Plane-wave PAW DFT on slabs in the DFT code, with no zero-point terms. A learned potential proposed the structures, r²SCAN+rVV10 converged them, and any other method is a single point on those. This sort of step missed our check against measurements. Against 4 measured apparent activation energies, of silanes with silica's OH and of water with Al–CH₃, with zero-point terms added, r²SCAN+rVV10 was off by 0.27 eV on average (31% of their mean size), and too low in 2. On the same structures the error was 0.26 eV (30%) in HSE06-D3(BJ), 0.28 eV (33%) in rev-vdW-DF2, 0.48 eV (56%) in RPBE. Of 5 differences over 0.3 eV between those cases, r²SCAN+rVV10 had the right sign in 3, and was off by 0.45 eV (55%) on average. One reference was measured in supercritical CO₂, and one is our slope through two measured rates. No barrier of a metal precursor, or on a nitride, was checked. As a rough test of energies, one molecule's ligand exchanges in r²SCAN+rVV10 released this share of a whole cycle's measured heat, which includes the film's condensation: 72% for Al₂O₃. RPBE has no dispersion term, so can put a state that dispersion binds, as it does a large adsorbed molecule, far too high. The methods' agreement is therefore also counted without it."], "members": [{"member": "amorphous SiO₂ with 4.1 OH per nm²", "note": "Its own record lists a doubt. Its first exchange was kept to paired silanols, and so may be at another site than that exchange's own record has. It lies at whichever site of one amorphous patch its own search chose, so a difference from another member can be that of their sites.", "r²SCAN+rVV10": 1.08, "HSE06-D3(BJ)": 0.75, "rev-vdW-DF2": 1.5, "RPBE": 1.44, "ωB97M-V": 0.95}, {"member": "hydroxylated α-Al₂O₃(0001), with 15.3 bridging OH per nm²", "note": "Its own record lists a doubt. Its largest rise ends at a product far above its lowest.", "r²SCAN+rVV10": 1.39, "HSE06-D3(BJ)": 1.58, "rev-vdW-DF2": 1.25, "RPBE": 1.53, "ωB97M-V": 1.86}], "agreement": {"margin": 0.03, "all methods but RPBE": {"on_each_member's_sign": {"agree": 2, "disagree": 0}, "on_each_pair's_order": {"agree": 0, "disagree": 1}}, "all methods": {"on_each_member's_sign": {"agree": 2, "disagree": 0}, "on_each_pair's_order": {"agree": 0, "disagree": 1}}, "HSE06-D3(BJ) against r²SCAN+rVV10": {"on_each_member's_sign": {"agree": 2, "disagree": 0}, "on_each_pair's_order": {"agree": 1, "disagree": 0}, "mean_difference": -0.07, "mean_absolute_difference_as_percent_of_the_mean_size": 21.1, "mean_absolute_difference_in_changes_between_members_as_percent_of_their_mean_size": 167.7}, "rev-vdW-DF2 against r²SCAN+rVV10": {"on_each_member's_sign": {"agree": 2, "disagree": 0}, "on_each_pair's_order": {"agree": 0, "disagree": 1}, "mean_difference": 0.14, "mean_absolute_difference_as_percent_of_the_mean_size": 22.7, "mean_absolute_difference_in_changes_between_members_as_percent_of_their_mean_size": 180.6}, "ωB97M-V against r²SCAN+rVV10": {"on_each_member's_sign": {"agree": 2, "disagree": 0}, "on_each_pair's_order": {"agree": 1, "disagree": 0}, "mean_difference": 0.17, "mean_absolute_difference_as_percent_of_the_mean_size": 24.3, "mean_absolute_difference_in_changes_between_members_as_percent_of_their_mean_size": 193.5}, "RPBE against r²SCAN+rVV10": {"on_each_member's_sign": {"agree": 2, "disagree": 0}, "on_each_pair's_order": {"agree": 1, "disagree": 0}, "mean_difference": 0.25, "mean_absolute_difference_as_percent_of_the_mean_size": 20.2, "mean_absolute_difference_in_changes_between_members_as_percent_of_their_mean_size": 71.0}}}, {"quantity": "the reaction energy, in eV", "methods_and_checks": ["Plane-wave PAW DFT on slabs in the DFT code, with no zero-point terms. A learned potential proposed the structures, r²SCAN+rVV10 converged them, and any other method is a single point on those. This sort of step missed our check against measurements. Against 4 measured apparent activation energies, of silanes with silica's OH and of water with Al–CH₃, with zero-point terms added, r²SCAN+rVV10 was off by 0.27 eV on average (31% of their mean size), and too low in 2. On the same structures the error was 0.26 eV (30%) in HSE06-D3(BJ), 0.28 eV (33%) in rev-vdW-DF2, 0.48 eV (56%) in RPBE. Of 5 differences over 0.3 eV between those cases, r²SCAN+rVV10 had the right sign in 3, and was off by 0.45 eV (55%) on average. One reference was measured in supercritical CO₂, and one is our slope through two measured rates. No barrier of a metal precursor, or on a nitride, was checked. As a rough test of energies, one molecule's ligand exchanges in r²SCAN+rVV10 released this share of a whole cycle's measured heat, which includes the film's condensation: 72% for Al₂O₃. RPBE has no dispersion term, so can put a state that dispersion binds, as it does a large adsorbed molecule, far too high. The methods' agreement is therefore also counted without it."], "members": [{"member": "amorphous SiO₂ with 4.1 OH per nm²", "note": "Its own record lists a doubt. Its first exchange was kept to paired silanols, and so may be at another site than that exchange's own record has. It lies at whichever site of one amorphous patch its own search chose, so a difference from another member can be that of their sites.", "r²SCAN+rVV10": 1.45, "HSE06-D3(BJ)": 1.04, "rev-vdW-DF2": 1.89, "RPBE": 1.08, "ωB97M-V": 1.05}, {"member": "hydroxylated α-Al₂O₃(0001), with 15.3 bridging OH per nm²", "note": "Its own record lists a doubt. Its largest rise ends at a product far above its lowest.", "r²SCAN+rVV10": 1.83, "HSE06-D3(BJ)": 1.77, "rev-vdW-DF2": 1.56, "RPBE": 1.11, "ωB97M-V": 1.88}], "agreement": {"margin": 0.03, "all methods but RPBE": {"on_each_member's_sign": {"agree": 2, "disagree": 0}, "on_each_pair's_order": {"agree": 0, "disagree": 1}}, "all methods": {"on_each_member's_sign": {"agree": 2, "disagree": 0}, "on_each_pair's_order": {"agree": 0, "disagree": 1}}, "HSE06-D3(BJ) against r²SCAN+rVV10": {"on_each_member's_sign": {"agree": 2, "disagree": 0}, "on_each_pair's_order": {"agree": 1, "disagree": 0}, "mean_difference": -0.235, "mean_absolute_difference_as_percent_of_the_mean_size": 14.3, "mean_absolute_difference_in_changes_between_members_as_percent_of_their_mean_size": 92.1}, "rev-vdW-DF2 against r²SCAN+rVV10": {"on_each_member's_sign": {"agree": 2, "disagree": 0}, "on_each_pair's_order": {"agree": 0, "disagree": 1}, "mean_difference": 0.085, "mean_absolute_difference_as_percent_of_the_mean_size": 21.6, "mean_absolute_difference_in_changes_between_members_as_percent_of_their_mean_size": 186.8}, "ωB97M-V against r²SCAN+rVV10": {"on_each_member's_sign": {"agree": 2, "disagree": 0}, "on_each_pair's_order": {"agree": 1, "disagree": 0}, "mean_difference": -0.175, "mean_absolute_difference_as_percent_of_the_mean_size": 13.7, "mean_absolute_difference_in_changes_between_members_as_percent_of_their_mean_size": 118.4}, "RPBE against r²SCAN+rVV10": {"on_each_member's_sign": {"agree": 2, "disagree": 0}, "on_each_pair's_order": {"agree": 0, "disagree": 0, "too_close_to_tell": 1}, "mean_difference": -0.545, "mean_absolute_difference_as_percent_of_the_mean_size": 33.2, "mean_absolute_difference_in_changes_between_members_as_percent_of_their_mean_size": 92.1}}}]}